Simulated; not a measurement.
{"formula": "VPdPt14", "space_group": "P4/mmm", "property": "orbital make-up of the electronic states", "method": {"name": "r²SCAN, with Löwdin's projections of the states", "program": "our DFT code", "known_error": "In our tests on 61 crystals, our DFT code and VASP agreed within 0.05 eV on a centre and 1 point on a share nine times in ten, but another choice of orbitals often changes a share by 10 to 60% of itself, and typically moves a centre by 0.1 eV, or by 0.3 for an early metal's d and 0.7 for a metal's p."}, "notes": ["Our DFT code projects the states on free atoms' orbitals, made orthogonal by Löwdin's method, and our own script averages over energy, so counts and shares are approximate.", "A shell's centre is the mean energy of the middle 80% of its filled states, over all its element's atoms, and its marks are the means around their 10% and 90% points. Its count includes its share of the bonds, so a formally empty shell has one too.", "Energies are from the Fermi level, and states are counted down to −12 eV, or −17 for V 3d. A shell may have gaps between its marks, so its centre is a mean and needn't be a level. Weight in a distant band can pull a mark far out, and the centre too.", "Densities of states are of both spins, and are converged to about 5%, except beside narrow peaks and in dips. Those at the Fermi level are averaged over about 0.1 eV, so beside a steep edge they take in its tail.", "The rest of the states lies in shells that aren't named, such as most elements' outer s, or in no orbital, as between the atoms. Most metals' empty p shells aren't projected on, so their neighbours' counts and shares take in part of that weight.", "These states are calculated without spin–orbit coupling, which would split Pt 5d.", "The remaining notes are on the crystal's structure and ground state.", "r²SCAN can give a metal moments that are too large, or that the real one lacks, and can choose the wrong order."], "values": {"filled_shells": {"V 3d": {"electrons_per_atom": 3.7, "centre_eV": -2.37, "lower_mark_eV": -5.7, "upper_mark_eV": -0.3}, "Pd 4d": {"electrons_per_atom": 9.2, "centre_eV": -2.97, "lower_mark_eV": -5.8, "upper_mark_eV": -0.6}, "Pt 5d": {"electrons_per_atom": 8.9, "centre_eV": -3.47, "lower_mark_eV": -6.1, "upper_mark_eV": -0.7}}, "states_at_the_fermi_level_per_eV_per_atom": 1.37, "mean_states_per_eV_per_atom_in_ranges_from_the_fermi_level": {"−1.5 to 0 eV": 1.23, "−0.3 to 0 eV": 1.46, "0 to 0.3 eV": 1.09, "0 to 1.5 eV": 0.65}, "shares_at_the_fermi_level_percent": {"Pt 5d": 84, "Pd 4d": 6, "V 3d": 6, "the rest": 5}, "states_at_the_fermi_level_per_eV_per_atom_of_its_element": {"V 3d": 1.24, "Pd 4d": 1.26, "Pt 5d": 1.32}}, "structure": {"cell": {"a": 5.549, "c": 7.857}, "sites": [["V", "1a", 0, 0, 0], ["Pd", "1c", 0.5, 0.5, 0], ["Pt", "1b", 0, 0, 0.5], ["Pt", "1d", 0.5, 0.5, 0.5], ["Pt", "2e", 0, 0.5, 0.5], ["Pt", "2f", 0, 0.5, 0], ["Pt", "8r", 0.2468, 0.2468, 0.244]], "relaxed_in": "r²SCAN", "starting_structure": "a calculated one from the Alexandria database"}, "ground_state": {"method": "r²SCAN", "program": "our DFT code", "energy_above_hull_meV_per_atom": 18, "magnetic_order": "ferrimagnetic", "kind_of_order_is_decided_in_this_method": false}, "notes_on_the_results": {"notes": ["Within 1.5 eV of the Fermi level the density of states, per eV and atom and averaged over about 0.1 eV, is highest (1.50) at −0.10 eV. Within 1.5 eV of the Fermi level it is lowest (0.33) at +1.10 eV."]}, "run_times": {"this_property": ["Our DFT code, r²SCAN single point with density of states, 2 runs (16 atoms, 245 k-points, 1,296-point k-mesh for the density of states, spin-polarised): 1.7 to 2.5 min each on 16 vCPUs (Intel Xeon)."]}}